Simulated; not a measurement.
{"formula": "Li2In2SiS6", "space_group": "Cc", "property": "relaxed structure and ground state", "method": {"name": "PBEsol", "program": "dft", "in_general": "The crystal is relaxed with density functional theory in a plane-wave PAW code, using PBEsol, a GGA functional, with spin. DFT starts from a learned potential's guess (PET-MAD or PET-OMat) where that lies near the starting structure, and from the starting structure too where the guess goes far. A few collinear magnetic orders are tried wherever a moment survives, and the relaxation keeps the starting symmetry unless such an order lowers it. All this is at 0 K, for perfectly ordered crystals, without zero-point energy, spin–orbit coupling, a Hubbard U or long-range dispersion forces."}, "structure": {"cell": {"a": 12.046, "b": 7.002, "c": 12.034, "beta": 110.29}, "sites": [["Li", "4a", 0, 0.1022, 0], ["Li", "4a", 0.2109, 0.3015, 0.6617], ["In", "4a", 0.0243, 0.4005, 0.3115], ["In", "4a", 0.3443, 0.0719, 0.0065], ["Si", "4a", 0.2764, 0.2319, 0.2501], ["S", "4a", 0.0186, 0.2522, 0.4952], ["S", "4a", 0.1995, 0.2638, 0.0635], ["S", "4a", 0.2065, 0.0186, 0.799], ["S", "4a", 0.2316, 0.4768, 0.3305], ["S", "4a", 0.3961, 0.2313, 0.6193], ["S", "4a", 0.4632, 0.2447, 0.3037]], "relaxed_in": "PBEsol", "starting_structure": "a measured one from the Crystallography Open Database", "before_relaxation": {"space_group": "Cc", "cell": {"a": 12.074, "b": 7.022, "c": 12.08, "beta": 110.06}, "sites": [["Li", "4a", 0, 0.0979, 0], ["Li", "4a", 0.2106, 0.3069, 0.6538], ["In", "4a", 0.0235, 0.402, 0.3089], ["In", "4a", 0.3443, 0.0703, 0.0039], ["Si", "4a", 0.2761, 0.2326, 0.2491], ["S", "4a", 0.0171, 0.2553, 0.4912], ["S", "4a", 0.2023, 0.2611, 0.0637], ["S", "4a", 0.2066, 0.0141, 0.7994], ["S", "4a", 0.2287, 0.4776, 0.3252], ["S", "4a", 0.397, 0.2287, 0.6183], ["S", "4a", 0.4616, 0.2431, 0.3035]]}}, "values": {"volume_Å3_per_atom": 21.64, "density_g_per_cm3": 3.24, "formation_energy_eV_per_atom": -0.882, "band_gap_eV": 2.1, "least_direct_gap_eV": 2.1, "magnetic_order": "none"}, "measured": ["Measured at an unlisted temperature: a = 12.074 Å, b = 7.022 Å, c = 12.080 Å and β = 110.06° (Yin et al., Inorganic Chemistry, 2012; COD 4329223). The relaxed volume is 1.0% smaller. In the measured cell, the relaxed fractional coordinates put every atom within 0.08 Å of its measured place."], "notes_on_the_results": {"notes": ["Relaxed Li₂In₂SiS₆: space group Cc, 22 atoms in the primitive cell, 21.64 Å³ per atom, 3.24 g/cm³", "Neighbours: Li1 has 5 S (4 at 2.49 to 2.52 and 1 at 3.22 Å) [distorted LiS₅ trigonal bipyramid; 1 more S at 3.69 Å]. Li2 has 4 S (2 at 2.50, 1 at 2.51 and 1 at 2.59 Å) [LiS₄, with angles of 89 to 123°]. In1 and In2 have 4 S at 2.46 to 2.51 Å [InS₄, with angles of 94 to 119°]. Si has 4 S (3 at 2.12 and 1 at 2.13 Å) [SiS₄ tetrahedron, angles 104 to 116°]. S1 and S5 have 2 In at 2.46 to 2.48 Å and 2 Li at 2.49 to 2.51 Å. S2, S3 and S6 have 1 Si at 2.12 Å, 1 In at 2.48 to 2.51 Å and 1 Li at 2.49 to 2.59 Å. S4 has 1 Si at 2.13 Å, 1 In at 2.49 Å and 2 Li at 2.50 and 3.22 Å. The shortest Li–Si distance is 3.44 Å, In–Si 3.49 Å, In–In 3.71 Å, Li–In 3.80 Å and Li–Li 3.85 Å.", "DFT ends in this structure both from the starting structure and from a learned potential's guess.", "Formation energy: −0.882 eV per atom, from bcc Li (space group Im-3m), tetragonal In (space group I4/mmm), Si (space group Fd-3m) and orthorhombic S₈ (space group Fddd).", "Magnetism: no moments survive from a start with parallel spins.", "Band gap (PBEsol): 2.10 eV, direct, at Γ."]}, "run_times": {"this_calculation": ["The learned potential PET-MAD, first guess at the structure, which DFT may not use (22 atoms): 13 s on 4 vCPUs (AMD EPYC).", "PBEsol single point, 3 runs (22 atoms): from 31 s (81 k-points) to 37 s (24 k-points, spin-polarised) on 4 vCPUs (Intel Xeon), summing to 1.7 min.", "PBEsol relaxation (22 atoms, 24 k-points, 7 steps): 16 s on 16 vCPUs (AMD EPYC).", "PBEsol relaxation (22 atoms, 15 k-points, 5 steps): 20 s on 4 vCPUs (Intel Xeon).", "PBEsol single point with band energies (22 atoms, 24 k-points, bands at 54 k-points): 14 s on 16 vCPUs (AMD EPYC).", "PBEsol single point with band energies (22 atoms, 24 k-points, bands at 5 k-points): 15 s on 4 vCPUs (Intel Xeon).", "Together these used 18 vCPU-minutes."]}}